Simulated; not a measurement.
{"formula": "Be2SnSiAs4", "space_group": "I-4", "property": "point defect", "of": {"defect": "Si vacancy"}, "method": {"name": "r²SCAN supercell at one k-point, searched from several starting structures in PBEsol, corrected for its size, and set against HSE06's band edges", "program": "VASP 6.6.1, with our DFT code for the band edges and the permittivity, and pydefect 0.10.1 for the correction"}, "notes": ["Charges from +2 to −4 were calculated, in a supercell of 48 atoms whose images lie 10.2 Å apart. There, at one mean-value k-point, away from Γ, VASP relaxed 44 defect structures with PBEsol, and then, with r²SCAN, the best at each charge that the defect held. A relaxation stops, often at its first step in the second functional, once it is predicted to gain under 4 meV more in the first or 8 meV in the second, and that gain is counted. One that runs out of steps may have up to 50 meV left. The size correction (after Kumagai and Oba) uses a static permittivity of 12.0 to 12.1 by axis.", "At a charge of −2 or above, the vacancy's holes can bond the anions around it in many ways. So further starting structures brought those anions together, or moved one towards the empty site. The most promising new structures, if any, were also relaxed in r²SCAN, and count where it finds them clearly lower. A still lower one isn't ruled out.", "The remaining notes are on the crystal's structure and ground state.", "With spin–orbit coupling a gap in r²SCAN is usually too narrow, so it needn't be nearer the real one than the gap without."], "caution": "Some of these results are doubtful; see the notes after them.", "structure": {"cell": {"a": 5.475, "c": 10.974}, "sites": [["Be", "2a", 0, 0, 0], ["Be", "2c", 0, 0.5, 0.25], ["Sn", "2b", 0, 0, 0.5], ["Si", "2d", 0, 0.5, 0.75], ["As", "8g", 0.2164, 0.23, 0.1322]], "relaxed_in": "r²SCAN", "starting_structure": "a calculated one from the Open Quantum Materials Database"}, "values": {"host_band_gap_eV": 1.31, "stable_charges": [1, 0], "further_charges_may_be_stable": true, "transition_levels": [{"charges": "+1/0", "above_valence_band_eV": 0.05, "below_conduction_band_eV": 1.26}], "formation_energy_with_fermi_level_at_valence_band_top_eV": {"+2": 1.82, "+1": 1.58, "0": 1.63, "-1": 3.79, "-2": 4.66, "-3": 5.93}, "formation_energy_with_fermi_level_in_mid_gap_eV": 1.63, "growth_for_these_energies": {"favours_the_defect": "most", "chemical_potentials_from_elements_at_0_K_eV": {"Si": -0.47}, "in_equilibrium_with": ["the phases into which the crystal would decompose, in its place", "solid BeSiAs₂ from the Materials Project", "solid BeAs₂ (structure by analogy)"]}, "opposite_growth": {"chemical_potentials_from_elements_at_0_K_eV": {"Si": -0.18}, "in_equilibrium_with": ["the phases into which the crystal would decompose, in its place", "elemental Sn", "solid BeSiAs₂ from the Materials Project", "solid BeSnAs₂ from the Materials Project"], "adds_to_formation_energy_eV": 0.29}, "unpaired_electrons": {"+1": 1, "0": 0}}, "ground_state": {"method": "r²SCAN", "program": "our DFT code", "energy_above_hull_meV_per_atom": 14, "magnetic_order": "none"}, "notes_on_the_results": {"notes": ["Aligned by the mean electrostatic potential, HSE06's valence-band top lies 0.21 eV below r²SCAN's, and its conduction-band bottom 0.15 eV above r²SCAN's, whose gap is 0.95 eV with the supercell's settings. These values leave out spin–orbit coupling, which narrows the ground state's gap by 0.10 eV. Unless it is said below, a deep level stays put while those edges move, so its depth changes by that edge's shift.", "No negative state was found to be stable in the gap (though the crossing (0/−3) lies only 0.12 eV inside the conduction band).", "At a charge of 0, one As atom nearby moves 2.2 Å, into the empty site, and then has 3 As at 2.49 Å. At a charge of +1, with one unpaired electron and 39% of the atoms' spin on one Sn, one As atom nearby moves 2.2 Å, into the empty site, and then has 3 As at 2.48 Å.", "At a charge of −4 it or the atoms near it can rearrange, but the best such structure that was found misses being stable by 0.69 eV where it comes nearest: its 4 nearest As (at first 2.38 Å away) move about 0.1 Å inwards.", "These energies put the crystal 14 meV per atom above its competing phases of other formulas, which is within the functional's error, so it is taken as level with them, which narrows the chemical potentials' range or fixes them.", "With the Fermi level at the conduction-band bottom, Be on Si's site and a distant vacancy of Be together cost 1.8 eV less, so there this vacancy may turn into such a pair.", "These numbers aren't settled, and are only for information. With the Fermi level at the valence-band top, the formation energy came out at 7.58 eV at a charge of −4.", "At a charge of +2, where it isn't stable, the last carriers may be the band's own, which only so small a cell holds near the defect. The size correction reaches 2.1 eV, so the energy at a charge of −3 is less sure. The level (+1/0) lies inside r²SCAN's own valence band, and would leave the gap if it moved with that edge to HSE06's. The level (+1/0) lies so near the valence-band top that the charge +1 may not be stable. At a charge of 0 and +1 it has in effect become As on Si's site beside a vacancy of As. No barrier to that change was calculated, so a plain vacancy may persist, with other levels. Only the nearest neighbours are listed, so longer bonds may be left out.", "The remaining notes are on the crystal's structure and ground state.", "At its size, the gap in r²SCAN is typically 20 to 40% too narrow, by our tests, and can be under half the real one."], "on_the_method": {"known_error": "This sort of defect wasn't checked systematically, but donors' levels deeper than 0.1 eV were 0.4 eV from measured ones on average, and anion vacancies' 0.6 eV; formation energies were 0.5 eV off for Schottky and Frenkel pairs, nearly all in halides, and a like calculation of neutral oxygen vacancies was 0.8 eV off."}}, "run_times": {"this_property": ["Our DFT code, r²SCAN single point (8 atoms, 75 k-points): 7 s on 4 vCPUs (AMD EPYC).", "Our DFT code, HSE06 single point with band energies (8 atoms, 5×5×5 k-mesh, bands at 4 k-points): 92 s on 16 vCPUs (AMD EPYC).", "Our DFT code, r²SCAN single point with band energies (8 atoms, 128 k-points, bands at 4 k-points): 9 s on 4 vCPUs (AMD EPYC).", "Our DFT code, r²SCAN DFPT Γ-point phonons, permittivity and Born charges with their ground state (8 atoms, 128 k-points, 432-point k-mesh for the density and further k-points of its own for the field's response): 82 s on 16 vCPUs (AMD EPYC).", "pydefect, finite-size charge corrections, 41 runs: 2 to 3 s each on 4 vCPUs (AMD EPYC), summing to 96 s.", "Its runs, timed or not, include those on the perfect crystal, and any on an element, but not those behind its hull of competing phases."]}}